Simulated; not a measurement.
{"formula": "C12H12Cl4N2O2U", "space_group": "P-1", "property": "electric field gradients and quadrupole couplings", "method": {"name": "r²SCAN+rVV10", "program": "dft", "known_error": "In our tests on 74 crystals, 83 quadrupole couplings of various elements lay typically 10% from the measured ones, and within 25% four times in five, though small ones can be far off."}, "notes": ["The gradients are for atoms at rest. Vzz is the tensor's principal value of largest size. A coupling is the size of eQVzz/h, for the isotope's tabulated quadrupole moment Q (Stone, IAEA, INDC(NDS)-0833, 2021). A site's number counts its element's sites in the structure's order. The gradients are calculated with harder PAW data than usual, which can change the gradients at elements other than U by about a tenth.", "Spin–orbit coupling is left out, which can move the gradients at and beside U. In our tests it moved some heavy elements' by next to nothing, and Bi's in Bi₂Se₃ by over half.", "Our tests had no ²H, and no ¹⁴N in a molecule. Where water or a CH₃, NH₃ or NH₄ group turns, a measured coupling is an average, and can be far smaller.", "The remaining notes are on the crystal's structure and ground state.", "In a crystal of molecules, the gap in r²SCAN+rVV10 was typically 35 to 45% narrower than by G₀W₀ in our tests.", "With spin–orbit coupling a gap in r²SCAN+rVV10 is usually too narrow, so it needn't be nearer the real one than the gap without."], "caution": "Some of these results are doubtful; see the notes after them.", "values": {"sites": {"N": {"Vzz_1e21_V_per_m2": 1.65, "asymmetry": 0.82, "isotope": "14N", "quadrupole_coupling_size_MHz": 0.814, "highest_NQR_line_MHz": 0.777}, "H1": {"Vzz_1e21_V_per_m2": 2.7, "asymmetry": 0.07, "isotope": "2H", "quadrupole_coupling_size_MHz": 0.187, "highest_NQR_line_MHz": 0.144}, "H2": {"Vzz_1e21_V_per_m2": 2.67, "asymmetry": 0.09, "isotope": "2H", "quadrupole_coupling_size_MHz": 0.184, "highest_NQR_line_MHz": 0.143}, "H3": {"Vzz_1e21_V_per_m2": 2.66, "asymmetry": 0.07, "isotope": "2H", "quadrupole_coupling_size_MHz": 0.184, "highest_NQR_line_MHz": 0.141}, "H4": {"Vzz_1e21_V_per_m2": 2.99, "asymmetry": 0.14, "isotope": "2H", "quadrupole_coupling_size_MHz": 0.207, "highest_NQR_line_MHz": 0.162}, "H5": {"Vzz_1e21_V_per_m2": 2.65, "asymmetry": 0.08, "isotope": "2H", "quadrupole_coupling_size_MHz": 0.183, "highest_NQR_line_MHz": 0.141}, "H6": {"Vzz_1e21_V_per_m2": 2.67, "asymmetry": 0.07, "isotope": "2H", "quadrupole_coupling_size_MHz": 0.184, "highest_NQR_line_MHz": 0.141}, "U": {"Vzz_1e21_V_per_m2": 74.9, "asymmetry": 0.09, "Vzz_axis": "towards a neighbouring O"}, "C1": {"Vzz_1e21_V_per_m2": 3.94, "asymmetry": 0.42}, "C2": {"Vzz_1e21_V_per_m2": 3.71, "asymmetry": 0.13}, "C3": {"Vzz_1e21_V_per_m2": 4.53, "asymmetry": 0.11}, "C4": {"Vzz_1e21_V_per_m2": -3.99, "asymmetry": 0.9}, "C5": {"Vzz_1e21_V_per_m2": -3.92, "asymmetry": 0.93}, "C6": {"Vzz_1e21_V_per_m2": 3.82, "asymmetry": 0.16}, "O": {"Vzz_1e21_V_per_m2": 0.23, "asymmetry": 0.09, "isotope": "17O", "quadrupole_coupling_size_MHz": 0.142, "highest_NQR_line_MHz": 0.043}, "Cl1": {"Vzz_1e21_V_per_m2": -5.25, "asymmetry": 0.64, "isotope": "35Cl", "quadrupole_coupling_size_MHz": 10.4, "highest_NQR_line_MHz": 5.53}, "Cl2": {"Vzz_1e21_V_per_m2": -5.33, "asymmetry": 0.73, "isotope": "35Cl", "quadrupole_coupling_size_MHz": 10.5, "highest_NQR_line_MHz": 5.71}}}, "structure": {"cell": {"a": 6.861, "b": 8.162, "c": 8.258, "alpha": 81.15, "beta": 74.78, "gamma": 65.74}, "sites": [["N", "2i", 0.4387, 0.3136, 0.7616], ["H", "2i", 0.1069, 0.7722, 0.5378], ["H", "2i", 0.1494, 0.3218, 0.4154], ["H", "2i", 0.2674, 0.5296, 0.914], ["H", "2i", 0.3322, 0.2534, 0.8202], ["H", "2i", 0.3869, 0.8978, 0.3947], ["H", "2i", 0.4672, 0.324, 0.2147], ["U", "1a", 0, 0, 0], ["C", "2i", 0.0998, 0.4579, 0.4512], ["C", "2i", 0.2393, 0.7013, 0.4371], ["C", "2i", 0.2595, 0.5386, 0.3837], ["C", "2i", 0.3922, 0.773, 0.3612], ["C", "2i", 0.4093, 0.471, 0.8146], ["C", "2i", 0.4425, 0.4512, 0.2578], ["O", "2i", 0.2217, 0.7979, 0.0366], ["Cl", "2i", 0.1632, 0.1962, 0.1147], ["Cl", "2i", 0.2351, 0.0384, 0.6939]], "relaxed_in": "r²SCAN+rVV10", "starting_structure": "a measured one from the Crystallography Open Database"}, "ground_state": {"method": "r²SCAN+rVV10", "program": "dft", "energy_above_hull_meV_per_atom": 175, "magnetic_order": "none"}, "notes_on_the_results": {"notes": ["Where the asymmetry is near 1, Vzz's sign and axis say little."]}, "run_times": {"this_property": ["r²SCAN+rVV10 single point with electric field gradients (33 atoms, 120 k-points, 800 eV cutoff): 60 s on 16 vCPUs (AMD EPYC)."]}}